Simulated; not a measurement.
{"formula": "Pb(PF6)Br", "space_group": "P1", "property": "spin–orbit splittings at the band edges", "method": {"name": "r²SCAN with spin–orbit coupling", "program": "dft", "known_error": "In our tests on 11 semiconductors with no atom heavier than tellurium, r²SCAN's split-off energies were typically 5% under the measured ones (in Carrier and Wei, arXiv:cond-mat/0403409), while its gaps are usually too narrow, and its spin splittings have had only one test against measurement (Sakano et al., arXiv:1205.3005)."}, "notes": ["The bands, and so the gap, were made self-consistent with spin–orbit coupling, with no atom moved.", "Coordinates of k are in the reciprocal axes of the conventional cell.", "The remaining notes are on the crystal's structure and ground state.", "Without spin–orbit coupling, the gap in r²SCAN of a halide of Tl or Pb is typically about 10% too narrow.", "With spin–orbit coupling a gap in r²SCAN is usually too narrow, so it needn't be nearer the real one than the gap without."], "values": {"r²SCAN_gap_without_the_coupling_eV": 4.1, "r²SCAN_gap_with_the_coupling_eV": 3.11, "valence_top_at": "near k = (0.21, 0.29, 0.13)", "conduction_bottom_at": "near k = (−0.38, 0.11, 0.27)", "valence_spin_splitting_meV": 200, "conduction_spin_splitting_meV": 860}, "structure": {"cell": {"a": 4.662, "b": 4.962, "c": 6.945, "alpha": 90.84, "beta": 97.91, "gamma": 106.91}, "sites": [["Pb", "1a", 0, 0, 0], ["P", "1a", 0.7069, 0.079, 0.4255], ["Br", "1a", 0.3103, 0.6083, 0.8933], ["F", "1a", 0.3928, 0.8702, 0.4592], ["F", "1a", 0.5394, 0.1617, 0.2145], ["F", "1a", 0.6509, 0.3319, 0.5392], ["F", "1a", 0.7719, 0.8197, 0.3042], ["F", "1a", 0.8819, 0.9908, 0.6232], ["F", "1a", 1.0222, 0.2798, 0.3727]], "relaxed_in": "r²SCAN", "starting_structure": "a calculated one from the Alexandria database"}, "ground_state": {"method": "r²SCAN", "program": "dft", "energy_above_hull_meV_per_atom": 32, "magnetic_order": "none"}, "notes_on_the_results": {"notes": ["Without the coupling, neither edge is a threefold level that lies clear of the other bands, so no split-off energy is given.", "Spins at the valence edge: the band's two branches lie 203 meV apart, with their spins roughly along [2 −1 3]. The edge is a valley away from the k-points at which time reversal makes them meet, so it has no linear coefficient. Of such points the band comes nearest to the edge at the zone-boundary point k = (0, 0.5, 0), 192 meV lower, near which its branches part by 2αk, with α of 0.71 eV Å roughly along [1 1 0], 0.46 along [1 −1 0], and next to nothing at right angles to both.", "Spins at the conduction edge: the band's two branches lie 858 meV apart, with their spins roughly along [1 2 3]. The edge is a valley away from the k-points at which time reversal makes them meet, so it has no linear coefficient. Of such points the band comes nearest to the edge at the zone-boundary point k = (0, 0.5, −0.5), 328 meV higher, near which its branches part by 2αk, with α of 1.75 eV Å roughly along [1 1 0], 0.87 roughly along [1 −1 0], and next to nothing at right angles to both."]}, "run_times": {"this_property": ["r²SCAN+SOC single point with band energies (9 atoms, 75 k-points, with a search for the band edges over many further k-points): 12 s on 16 vCPUs (AMD EPYC)."]}}